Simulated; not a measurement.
{"formula": "LaAlO3", "space_group": "R-3c", "property": "barrier to an ion's migration", "of": {"ion": "O", "charge": -2, "mechanism": "vacancy", "path": "the easiest"}, "method": {"name": "r²SCAN in a supercell, on paths from nudged elastic bands in the learned potential PET-MAD", "program": "The DFT code, with UPET 0.3.1 and ASE 3.30 for the paths", "known_error": "For doubly charged ions in crystals without moments we have compared only four barriers with measurements, which plain r²SCAN missed by 0.1 to 0.3 eV, three of them too low."}, "notes": ["The barrier is the least energy, above the lowest form of one isolated vacancy, at which the hops that were found join into an endless path. The energy to make the vacancy, its binding to other defects, and zero-point motion are left out.", "The supercell has 80 atoms and repeats every 10.7 Å, with the crystal's lattice held. The vacancy is made by removing O²⁻, against a uniform background charge, so no polaron goes with it.", "The potential's own values come from structures that the learned potential PET-MAD relaxed and DFT didn't. The potential was trained on r²SCAN, and has no notion of charge.", "Fixed settings of the search for hops, unless a run says otherwise: BFGS relaxes the defect's forms to 0.015 eV/Å or for 150 steps, whichever comes first. A band starts with 5 to 9 images between its ends, and has springs of 1 eV/Å² and the improved tangent. FIRE moves it to 0.3 eV/Å or for 25 steps, and then, with its top image climbing and looser limits for the others, to 0.04 eV/Å or for 80 steps. A band that passes a resting place is split there. A top image that hasn't settled is then moved on its own, by BFGS. A hop is given up if its ends relax to other places, if over 0.12 eV/Å is left on its top image, or if an atom jumps over 2.2 Å between images. In a larger cell BFGS relaxes each form and saddle to 0.01 eV/Å or for 110 steps, with a saddle kept from moving along its band. Any band still running 120 minutes into the search is stopped, and so is any relaxation at 180 minutes.", "Fixed settings of DFT's correction of a hop: it takes up to 10 quasi-Newton steps, which start from the potential's force constants and move no atom over 0.2 Å. They end once the next is predicted to change the energy by under 0.02 eV, or 0.06 after the last that is allowed, and that change is added. A saddle whose first forces reach 0.15 eV/Å (rms) is also tested by a step off it.", "The remaining notes are on the crystal's structure and ground state.", "The gap in r²SCAN is typically 20 to 30% too narrow, by our tests."], "caution": "Some of these results are doubtful; see the notes after them.", "values": {"barrier_eV": 0.6, "path_crosses_the_crystal": "in the ab plane", "hops_calculated_in_DFT": [{"between": "two O sites", "length_Å": 2.7, "direction": "in the ab plane", "saddle_above_the_lowest_form_eV": 0.6}, {"between": "two O sites", "length_Å": 2.68, "saddle_above_the_lowest_form_eV": 0.61}], "neighbours_of_the_moving_ion": {"at_the_limiting_saddle": "1 Al at 1.74 Å and 2 La at 2.30 Å", "nearest_other_atom_there": "O at 2.56 Å", "nearest_Al_there_had_they_not_moved": "1.56 Å", "nearest_Al_when_it_is_on_its_lattice_site": "2 at 1.90 Å"}, "by_the_learned_potential_alone": {"barrier_without_size_correction_eV": 0.79, "energies_along_the_limiting_hop_without_size_correction_eV": [0.0, 0.22, 0.61, 0.79, 0.68, 0.28, 0.0], "limiting_hop_bows_by_Å": 0.2}}, "structure": {"cell": {"a": 5.368, "c": 13.11}, "sites": [["La", "6a", 0, 0, 0.25], ["Al", "6b", 0, 0, 0], ["O", "18e", 0.4704, 0, 0.25]], "relaxed_in": "r²SCAN", "starting_structure": "a measured one from the Crystallography Open Database"}, "ground_state": {"method": "r²SCAN", "program": "dft", "energy_above_hull_meV_per_atom": 0, "magnetic_order": "none"}, "notes_on_the_results": {"notes": ["The barrier isn't corrected for the strain between the defect and its periodic copies, which is often worth 0.1 eV. The potential's correction, from a cell of 320 atoms (15.2 Å), wasn't applied, since its energies, on structures that it relaxed and DFT didn't, shift there against each other by up to 0.10 eV, which for an anion's vacancy may come from a change of its charge in the potential, and not from strain. By a sum over point charges, the charge's interaction with its copies makes the barrier too high by about 0.5 eV divided by the static permittivity, which wasn't calculated.", "On the potential's vacancy and saddle, r²SCAN found forces of 0.18 eV/Å (rms). Relaxing them in r²SCAN moved atoms by up to 0.08 Å. That took 2 steps for the vacancy and 1 step for the saddle.", "Joining hops into one network in all three directions takes 0.61 eV, by a calculation that rests partly on structures which only the potential relaxed.", "In the supercell the potential has 0.79 eV for the saddle that limits its own easiest path, and on the same structures, with no atom moved, a second potential, PET-OMat, has 0.88 eV.", "The search follows a limited number of forms and hops, and can miss a lower path. Of 4 candidate hops, 2 were followed to a saddle."]}, "run_times": {"this_property": ["The learned potential PET-MAD, relaxations and nudged elastic bands for a vacancy's hops (79 atoms, at least 2 paths, minima and saddles relaxed again with 319 atoms): 3.0 min on 16 vCPUs (AMD EPYC).", "The learned potential PET-MAD, finite-difference Hessian to precondition DFT's steps, 3 runs (79 atoms): 69 to 99 s each on 4 vCPUs, summing to 4.3 min.", "r²SCAN single point, 7 runs (79 atoms, 1 k-point, charged cell): 33 to 43 s each on 4 vCPUs (Intel Xeon), summing to 4.3 min.", "Together these used 82 vCPU-minutes."]}}